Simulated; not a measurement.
{"step": "Nb(CH3)3Cl2* → Nb(CH2)(CH3)2Cl2* + H*", "covered_by": "Si*, 21 in the cell, or 13.7 a nm²", "face": "NbSi₂(10-12)", "about": "Part of a network of reactions for the thermal atomic layer deposition of NbSi2 on itself. The slab was cut from the crystal at rev-vdW-DF2's lattice (a = 4.810, c = 6.607 Å), and is 7.6 Å thick, with its lowest 52% of atoms held and Si outermost. In rev-vdW-DF2 it had the lowest surface energy, by only 1 to 3%, of 24 endings of 6 low-index faces that aren't polar, each in its smallest cell, at chemical potentials midway between those of the film's equilibria with its two neighbouring solids. In rev-vdW-DF2's tests of this slab with Cl, CO and an adatom, a finer k-mesh than the energies' moved an energy of adsorption by up to 0.006 eV (0.5%), a wider cell (where the site was the same) by 0.01 eV (1.0%), and more held layers by 0.03 eV (2.5%), where the percentages are of those energies' mean size.", "method": "Plane-wave PAW DFT in our DFT code. rev-vdW-DF2 made the structures and vibrations, from starts that learned potentials proposed, and r²SCAN+rVV10, optB88-vdW and RPBE are single points on those structures. optB88-vdW is close kin to rev-vdW-DF2, so their agreement shows little. RPBE has no dispersion, so it binds large fragments too weakly, to the slab and to each other. A star marks what is adsorbed. Energies are electronic, with no zero-point energy unless they say so. PET-MAD ran with D3 dispersion. The slab is Nb27Si60, with its lowest 45 atoms held, in a cell of 1.53 nm² by 30 Å, with a dipole correction. Its k-mesh is 2×2 shifted for structures and 3×3 shifted for energies, which are extrapolated from a Gaussian smearing of 0.2 eV. Each energy had a search for lower electronic states. rev-vdW-DF2's also tested for a magnet, and the other methods have spin only where it found one. In a bond or a structure the slab's atoms are marked (s) and the layer's (l), and z is from the slab's highest atom under the layer alone. Atoms count as bonded within 1.22 times the sum of their covalent radii plus 0.1 Å, and hollows of different stacking aren't told apart. Wavenumbers are with the slab held still, so by the reduced mass the stretch of a bond to one of its atoms is too low, by up to about half where that atom is much the lighter. The layer is held still too, so the stretch of a heavy atom's bond to one of its light atoms can be several times too low. The layer serves as the surface. Its atoms stay near their places in the lowest arrangement found in which all touch the slab, and none of the slab's moves by over about 1.8 Å. Each energy is taken against that layer alone. Whatever the equation names is added to the whole layer. Whether such a layer would form, or last at a process's temperature, isn't tested here. Each reactant and product is at its lowest found, in a cell of its own with the whole layer.", "the_layer_alone_in_rev-vdW-DF2": {"copies_by_their_bonds": {"Si to 1 Nb and 1 Si": 9, "Si to 1 Si": 4, "Si to 2 Nb and 2 Si": 2, "Si to 1 Nb and 3 Si": 2, "Si to 1 Nb and 2 Si": 2, "Si to 2 Nb and 1 Si": 1, "Si to 2 Si": 1}, "contacts_of_bonding_length_between_copies": {"Si–Si": 29}}, "search": "The learned potential PET-MAD began 36 scans and 80 guesses with the bonds half made, and refined the lowest. DFT tried 2 of its lowest paths, and a lower one may exist. Moves between sites are taken to be faster than the step.", "known_errors": ["Against 15 barriers of small molecules on Ru, Rh, Ir and NiAl, derived from measurements (three are those of functionals that match molecular beams, one of them RPBE), the mean absolute error was 0.41 eV (46% of the mean size) in rev-vdW-DF2, 0.50 (55%) in r²SCAN+rVV10, 0.35 (39%) in optB88-vdW and 0.16 (18%) in RPBE. On average rev-vdW-DF2 put the 7 from the gas 0.56 eV (77%) too low, the 5 splittings on the surface 0.29 eV (31%) too low and the 3 recombinations 0.28 eV (22%) too high. In rev-vdW-DF2, 29 differences between them of over 0.2 eV (0.87 on average) were 58% off, and 86% had the right sign. So rev-vdW-DF2 missed our pass mark (0.2 eV and 25%, with differences under 50% off and 85% right in sign). RPBE met it. Trends between faces are barely tested. No measured case had a halogen, a precursor or a large ligand, or was on Mo or a silicide.", "In all 26 whole reactions that were checked against tabulated enthalpies (of metal halides, carbonyls and RuO₄), all four methods put the way from the gaseous precursor to the film too far uphill, by a mean 1.6 to 1.9 eV a molecule (47% to 57% of the mean size). Their spread doesn't show this error, and how it's shared among the steps is unknown.", "That check is of clean faces. Among spectators only two values were checked, water's binding among O on Ru and CO's barrier to burning among O on Rh (with 0.44 of a layer, against the measured 0.5), and the mean absolute error was 0.18 eV (20% of the mean size) in rev-vdW-DF2, 0.33 (37%) in r²SCAN+rVV10, 0.18 (21%) in optB88-vdW and 0.27 (30%) in RPBE. These are too few for a pass.", "A lower arrangement may exist. A fragment that is no step's reactant has seldom had such a start.", "Of 161 random states and tops on covered faces, a search twice as long from another seed found one lower by over 0.1 eV for 29 (18%), by 1.12 eV at most, and only a higher one for 25. It found one for 1 of the 2 that had none.", "In 14 random cases with no spin in the narrower cells, VASP's r²SCAN+rVV10 gave the saddles' heights over their two ends within 0.008 eV of this program's on average (1.0% of their mean size), and 0.04 eV at worst."], "outcome": "The top is a saddle that was converged on DFT's forces, with a negative curvature along its mode. DFT relaxations from its two sides gave the structures before and after it. Those could stop at 0.05 eV/Å, so either may be a shelf and no true minimum.", "top_above_the_reactants_eV": {"covered": {"rev-vdW-DF2": 1.27, "r²SCAN+rVV10": 1.47, "optB88-vdW": 1.19, "RPBE": 1.08, "range": "0.39 eV, 31% of their mean size (0.28 eV without RPBE)"}, "clean": {"rev-vdW-DF2": 0.49, "r²SCAN+rVV10": 0.53, "optB88-vdW": 0.5, "RPBE": 0.51}}, "top_above_the_free_molecule_eV": {"covered": {"rev-vdW-DF2": 0.43, "r²SCAN+rVV10": 0.5, "optB88-vdW": 0.24, "RPBE": 1.38, "range": "1.14 eV, 179% of their mean size (0.26 eV without RPBE)", "signs": "agree"}, "clean": {"rev-vdW-DF2": -1.23, "r²SCAN+rVV10": -1.15, "optB88-vdW": -1.07, "RPBE": 0.92}}, "rise_of_the_top_from_the_clean_face_eV": {"rev-vdW-DF2": 1.66, "r²SCAN+rVV10": 1.66, "optB88-vdW": 1.31, "RPBE": 0.46, "range": "1.20 eV, 94% of their mean size (0.35 eV without RPBE)", "signs": "agree"}, "rates": {"about": "By transition-state theory, at kT/h over the highest in free energy of the top and the two sides, with no tunnelling, diffusion or count of equivalent paths. Where two fragments meet, a constant is per site, and is to be multiplied by both coverages. The adsorbate's atoms vibrate harmonically on a rigid slab, with imaginary modes and those under 50 cm⁻¹ raised to that, which understates the entropy of what is loosely bound. They leave out the layer's own vibrations and the entropy of its arrangements. The products apart have no energy here, so no rise to them is counted.", "°C": [200, 300, 400], "forward": {"rev-vdW-DF2_zero_point_change_to_the_top_eV": -0.16, "rev-vdW-DF2_prefactor_over_the_top_at_300_°C_per_s": "5.8e+12", "log10_rate_constant_per_s": {"rev-vdW-DF2": [0.9, 3.0, 4.5], "r²SCAN+rVV10": [-1.3, 1.2, 3.0], "optB88-vdW": [1.8, 3.7, 5.1], "RPBE": [2.9, 4.7, 5.9], "range": [4.2, 3.5, 2.9], "range_without_RPBE": [3.1, 2.5, 2.1]}}, "from_the_gas": {"about": "Of an ideal gas that is trapped at every collision, and then either leaves or takes this step, on 15 sites a nm².", "collisions_per_site_and_s_at_10_Pa": [5600.0, 5100.0, 4700.0], "log10_chance_per_collision": {"rev-vdW-DF2": [-8.5, -7.8, -7.3], "r²SCAN+rVV10": [-9.3, -8.4, -7.8], "optB88-vdW": [-6.5, -6.1, -5.8], "RPBE": [-18.6, -16.2, -14.4], "range": [12.1, 10.1, 8.6], "range_without_RPBE": [2.8, 2.3, 2.0]}}}, "in_rev-vdW-DF2": {"apart": {"Nb(CH3)3Cl2*": "Nb to 1 Si; Cl to 1 Si", "H*": "H to 1 Si"}, "along_the_path": {"before": {"eV_against_the_top_on_the_structures_mesh": -0.99, "parting_C6–H8_Å": 1.1, "bonded": "no bond to the slab"}, "top": {"eV_against_the_top_on_the_structures_mesh": 0.0, "parting_C6–H8_Å": 1.82, "bonded": "H to 1 Si; Cl to 1 Si"}, "after": {"eV_against_the_top_on_the_structures_mesh": -0.09, "parting_C6–H8_Å": 2.84, "bonded": "H to 1 Si; Cl to 1 Si"}}, "at_the_top": {"bonds_to_the_slab_Å": {"H8–Si(l)": [1.58], "Cl15–Si(l)": [2.25]}, "own_bonds_Å": {"Nb1–C2": 2.16, "Nb1–C6": 1.97, "Nb1–C10": 2.16, "Nb1–Cl14": 2.31, "Nb1–Cl15": 2.69}, "bader_charge_e": -1.02, "bader_charges_e": {"Nb1": 2.0, "C2": -0.42, "C6": -0.61, "C10": -0.42, "Cl14": -0.56, "Cl15": -0.71}, "work_function_eV": {"the_layer_alone": 4.68, "with_it": 5.03}, "wavenumbers_cm-1": "226i 20 30 47 53 77 99 106 119 129 151 172 183 187 231 258 331 365 376 473 505 507 563 567 604 631 641 680 816 1118 1134 1257 1352 1366 1369 1378 1443 2899 2916 2948 2978 2997 3011 3018 3035", "structure_Å": "Nb1 0.00 0.00 5.82; C2 2.10 0.09 6.30; H3 2.21 0.13 7.39; H4 2.52 1.02 5.87; H5 2.68 -0.76 5.91; C6 -0.94 1.72 5.64; H7 -2.03 1.72 5.55; H8 -0.82 2.41 3.96; H9 -0.54 2.68 6.03; C10 -0.97 -1.63 4.79; H11 -1.26 -1.29 3.78; H12 -0.28 -2.49 4.68; H13 -1.87 -1.96 5.33; Cl14 -0.66 -0.75 7.91; Cl15 1.22 0.16 3.43; Si(l) -1.22 2.58 2.43; Si(l) 0.31 0.96 1.54"}}, "notes": ["The two faces' tops are bound in unlike ways, so their difference includes a change of path.", "In RPBE the reactant lies above the free molecule at this structure, so barriers and rates from that state mean little there."], "doubts": ["Some of these results are doubtful; see the notes after them."], "notes_on_the_results": {"doubts": ["In rev-vdW-DF2 1 of 5 starts of Nb(CH3)3Cl2* didn't stay as they were. The lowest of those became Nb(CH3)3Cl* + Cl*, 0.28 eV above the given state, which may be short-lived.", "In Nb(CH3)3Cl2* one Nb–Cl bond is 2.82 Å, against another's 2.29, so that ligand has nearly left."]}, "run_times": ["a search for a fragment's layers with the learned potential PET-MAD (120 atoms): 4,608 s on 16 vCPUs (AMD EPYC).", "anneals by molecular dynamics, and relaxations with a learned potential, and not DFT (108 atoms): 109 s on one shared H100.", "relaxations with a learned potential, and not DFT (108 atoms): 1 s on one shared H100.", "rev-vdW-DF2 relaxation of a slab in our DFT code, 5 runs (108 atoms): 69 to 133 s each on 16 vCPUs (AMD EPYC, Intel Xeon).", "rev-vdW-DF2 single point on a slab in our DFT code, with a search for lower electronic states, 4 runs (108 to 123 atoms): 62 to 359 s each on 16 vCPUs (AMD EPYC, Intel Xeon).", "a search for a fragment's poses with the learned potential PET-MAD (123 atoms): 1,708 s on 16 vCPUs (AMD EPYC).", "a search for a step's saddles with the learned potential PET-MAD (123 atoms): 4,893 s on 16 vCPUs (Intel Xeon).", "rev-vdW-DF2 search for a saddle and its ends in our DFT code, with the learned potential PET-MAD choosing the steps (123 atoms): 1,428 s on 16 vCPUs (Intel Xeon).", "r²SCAN+rVV10 single point on a slab in our DFT code, with a search for lower electronic states, 2 runs (108 to 123 atoms): 335 to 621 s each on 16 vCPUs (Intel Xeon).", "optB88-vdW single point on a slab in our DFT code, with a search for lower electronic states, 2 runs (108 to 123 atoms): 60 to 186 s each on 16 vCPUs (AMD EPYC, Intel Xeon).", "RPBE single point on a slab in our DFT code, with a search for lower electronic states, 2 runs (108 to 123 atoms): 45 to 68 s each on 16 vCPUs (AMD EPYC, Intel Xeon).", "rev-vdW-DF2 force constants of an adsorbate by finite differences in our DFT code, 3 runs (123 atoms): 569 to 855 s each on 16 vCPUs (AMD EPYC, Intel Xeon)."]}